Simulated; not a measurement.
{"material": "amorphous Si₈₈Sr₇Ge₅ oxide", "family": "silicate glasses and oxynitrides", "design": {"base": "Si", "second": "Ge", "second_percent": 5, "third": "Sr", "third_percent": 7, "fourth": null, "fourth_percent": 0, "nitrogen": 0}, "nominal_atomic_percent": {"Ge": 1.71, "O": 65.87, "Si": 30.03, "Sr": 2.39}, "method": "One cell of this glass, which learned potentials quenched from the melt and DFT then relaxed. One cell's values scatter about the glass's. Springs kept the hot anions from pairing. So fast a quench leaves more disorder than a real glass has, and the composition may really crystallise or unmix. VASP then calculated the cells in r²SCAN+rVV10 at one k-point, without spin. A cell counts as relaxed if no force is over 0.15 eV/Å. A learned potential proposes how the ions follow a strain or a field, and directions in which it slides are pinned. That can leave one cell's modulus a fifth too high. The moduli are Voigt's averages, an upper bound. Neighbours are counted within 1.32 times the cation's usual distance to its three nearest anions, and their means are over the cations. The mean bond length averages each kind of bond's median. The formation energy is from the elements' crystals and molecules, whose runs had their own cutoff and k-meshes, with no correction. The electrons' responses are plain r²SCAN's. The spectrum is of independent electrons on a finer mesh, with the empty bands raised by HSE06's shift. Tauc's line is fitted where α is 30,000 to 200,000 per cm, and no gap is given where it ends well below the cells' lowest transitions. The index is at 633 nm, from ε∞ in a finite field, with that spectrum's dispersion.", "check_against_measurements": {"summary": "Against measurements on dense films and bulk glasses of oxides and oxynitrides, this method's mean error, and its root-mean-square error in a change, were: density 1% low and 5% (45 cases); Young's modulus 18% low and 21% (29 cases); index 1% high and 3% (34 cases); dielectric constant κ 3% low and 37% (76 cases); Tauc gap 13% low and 23% (31 cases, and 1 with no value). Over amorphous materials of all sorts, they were 1% high and 2% for 50 bond lengths, and 1% high and 13% for 53 coordination numbers. No formation energy or thermal conductivity was compared.", "properties": {"density": {"bar": "met", "least_change_taken_as_resolved": "12%"}, "Young's modulus": {"bar": "missed, with an error in a change of 21% (23% among films), against a bar of 11% and 64% for predicting no change", "least_change_taken_as_resolved": "26%"}, "refractive index": {"bar": "missed, with an error in a change of 4.1% among films, against a bar of 3.5% and 19% for predicting no change", "least_change_taken_as_resolved": "7%"}, "dielectric constant κ": {"bar": "missed, with an error in a change of 37% (45% among films), against a bar of 15% and 90% for predicting no change", "least_change_taken_as_resolved": "45%"}, "Tauc gap": {"bar": "missed, with an error in a change of 23%, against a bar of 9% and 39% for predicting no change", "least_change_taken_as_resolved": "26%"}, "mean bond length": {"bar": "missed, with an error in a change of 2.7% among films, against a bar of 2% and 22% for predicting no change", "least_change_taken_as_resolved": "4%"}, "mean coordination number": {"bar": "missed, with an error in a change of 13% (15% among films), against a bar of 10% and 69% for predicting no change", "least_change_taken_as_resolved": "17%"}}}, "atoms_in_the_cell": {"Ge": 2, "O": 66, "Si": 30, "Sr": 2}, "density_g_per_cm3": 2.424, "youngs_modulus_gpa": 63.271, "mean_coordination": 4.206, "mean_bond_length_angstrom": 1.735, "formation_energy_ev_per_atom": -2.888, "static_dielectric_constant": 4.529, "refractive_index": 1.482, "tauc_gap_ev": 6.246, "bulk_modulus_gpa": 37.656, "shear_modulus_gpa": 25.931, "electronic_dielectric_constant": 2.172, "hse06_gap_between_levels_at_gamma_ev": 5.597, "failures": [], "structure_from_the_learned_potential": {"cubic_cell_side_angstrom": 11.508, "positions_angstrom": {"Ge": [[8.093, 3.445, 5.892], [2.765, 6.286, 11.179]], "O": [[2.891, 0.479, 1.109], [3.289, 9.235, 5.685], [7.534, 11.42, 6.399], [3.843, 5.012, 0.119], [3.676, 10.412, 3.2], [3.102, 6.932, 9.622], [2.749, 1.115, 8.348], [1.914, 9.61, 1.386], [7.039, 9.906, 11.313], [10.703, 6.018, 3.058], [8.011, 5.264, 5.397], [10.379, 1.514, 0.031], [1.145, 5.779, 11.006], [1.031, 6.378, 4.965], [5.61, 9.772, 6.798], [3.202, 2.853, 6.406], [5.027, 8.704, 10.115], [8.106, 9.249, 7.702], [9.211, 10.488, 9.723], [9.11, 1.977, 6.676], [6.47, 3.287, 6.448], [1.402, 10.704, 4.433], [2.77, 5.342, 6.717], [10.432, 2.834, 4.114], [7.985, 0.731, 11.226], [3.553, 2.493, 10.581], [3.128, 0.448, 5.724], [6.774, 11.042, 8.97], [5.608, 6.294, 9.568], [7.166, 5.498, 1.086], [2.985, 7.522, 0.873], [9.017, 4.285, 7.345], [6.925, 2.416, 8.977], [7.946, 2.64, 4.298], [1.051, 4.087, 3.763], [10.636, 8.64, 8.443], [11.06, 3.795, 10.685], [2.204, 3.692, 8.707], [4.576, 10.011, 0.819], [0.334, 4.208, 6.215], [7.622, 6.388, 8.007], [9.028, 1.299, 2.267], [10.519, 6.102, 9.378], [8.402, 3.156, 0.526], [4.426, 7.732, 7.606], [0.052, 7.965, 1.553], [5.116, 1.314, 7.38], [5.824, 3.381, 0.21], [1.727, 6.242, 2.401], [1.101, 2.489, 1.148], [0.753, 6.62, 7.566], [10.241, 5.881, 0.459], [8.825, 7.523, 1.676], [9.472, 0.405, 4.657], [0.816, 1.74, 5.416], [9.996, 11.006, 7.226], [4.737, 3.874, 8.202], [6.156, 7.874, 1.04], [7.837, 7.208, 10.641], [2.259, 1.53, 3.381], [5.245, 7.663, 5.016], [2.28, 8.293, 3.46], [1.031, 1.767, 10.129], [9.826, 6.781, 6.819], [3.655, 2.93, 1.64], [7.641, 4.719, 10.152]], "Si": [[4.216, 3.442, 0.203], [5.649, 9.127, 0.04], [9.224, 1.782, 3.812], [5.898, 2.704, 7.839], [3.284, 4.037, 7.508], [6.915, 10.376, 7.465], [2.459, 1.854, 1.833], [3.58, 1.364, 6.954], [4.557, 7.462, 9.165], [1.691, 8.003, 1.903], [8.901, 1.626, 0.705], [3.243, 10.488, 1.609], [9.531, 9.811, 8.258], [2.414, 2.248, 9.445], [0.289, 3.195, 4.911], [10.807, 7.068, 8.075], [7.206, 6.167, 9.529], [2.664, 9.66, 4.267], [1.873, 0.727, 4.728], [4.696, 8.546, 6.207], [7.574, 7.055, 0.741], [7.216, 4.169, 0.127], [1.198, 5.622, 6.375], [0.188, 2.417, 11.333], [7.733, 10.928, 10.281], [10.352, 6.893, 1.729], [0.736, 5.674, 3.525], [11.138, 5.43, 10.72], [9.057, 0.42, 6.229], [8.571, 5.765, 6.832]], "Sr": [[4.506, 6.804, 3.053], [9.175, 2.682, 9.054]]}}, "structure_relaxed_by_dft": {"cubic_cell_side_angstrom": 11.498, "positions_angstrom": {"Ge": [[8.104, 3.448, 5.896], [2.76, 6.273, 11.163]], "O": [[2.867, 0.481, 1.106], [3.27, 9.231, 5.687], [7.536, 11.425, 6.4], [3.845, 5.003, 0.124], [3.649, 10.409, 3.196], [3.096, 6.905, 9.596], [2.758, 1.116, 8.33], [1.903, 9.594, 1.377], [7.022, 9.898, 11.299], [10.693, 6.0, 3.063], [8.036, 5.26, 5.393], [10.367, 1.506, 0.031], [1.14, 5.759, 11.006], [1.035, 6.379, 4.964], [5.605, 9.77, 6.765], [3.214, 2.862, 6.402], [5.009, 8.689, 10.104], [8.1, 9.247, 7.69], [9.188, 10.496, 9.715], [9.118, 1.982, 6.673], [6.479, 3.306, 6.458], [1.384, 10.694, 4.443], [2.781, 5.349, 6.727], [10.432, 2.836, 4.113], [7.963, 0.738, 11.219], [3.548, 2.486, 10.573], [3.135, 0.456, 5.705], [6.747, 11.029, 8.957], [5.603, 6.28, 9.555], [7.159, 5.488, 1.067], [2.983, 7.511, 0.866], [9.019, 4.289, 7.361], [6.936, 2.401, 8.979], [7.942, 2.636, 4.303], [1.065, 4.083, 3.773], [10.63, 8.643, 8.451], [11.045, 3.784, 10.662], [2.198, 3.685, 8.7], [4.563, 10.007, 0.817], [0.34, 4.217, 6.223], [7.625, 6.398, 7.994], [9.021, 1.305, 2.267], [10.508, 6.101, 9.372], [8.405, 3.157, 0.52], [4.435, 7.729, 7.591], [0.046, 7.943, 1.546], [5.128, 1.315, 7.363], [5.824, 3.365, 0.203], [1.731, 6.23, 2.397], [1.098, 2.51, 1.143], [0.768, 6.631, 7.573], [10.223, 5.86, 0.464], [8.807, 7.512, 1.683], [9.478, 0.407, 4.654], [0.812, 1.74, 5.435], [9.999, 11.0, 7.223], [4.741, 3.862, 8.213], [6.139, 7.862, 1.027], [7.835, 7.207, 10.626], [2.229, 1.531, 3.38], [5.215, 7.658, 4.99], [2.26, 8.285, 3.457], [1.029, 1.754, 10.12], [9.838, 6.785, 6.815], [3.656, 2.922, 1.646], [7.642, 4.712, 10.125]], "Si": [[4.216, 3.431, 0.205], [5.631, 9.118, 0.037], [9.221, 1.785, 3.809], [5.907, 2.7, 7.843], [3.291, 4.04, 7.514], [6.902, 10.372, 7.45], [2.447, 1.858, 1.834], [3.59, 1.364, 6.938], [4.55, 7.448, 9.148], [1.683, 7.988, 1.897], [8.89, 1.623, 0.705], [3.227, 10.48, 1.602], [9.524, 9.81, 8.258], [2.411, 2.238, 9.436], [0.293, 3.198, 4.921], [10.808, 7.073, 8.078], [7.204, 6.166, 9.513], [2.646, 9.647, 4.265], [1.86, 0.726, 4.731], [4.682, 8.54, 6.189], [7.561, 7.049, 0.737], [7.215, 4.16, 0.107], [1.209, 5.633, 6.382], [0.184, 2.41, 11.319], [7.706, 10.929, 10.271], [10.331, 6.875, 1.733], [0.74, 5.668, 3.526], [11.12, 5.418, 10.712], [9.062, 0.424, 6.226], [8.585, 5.767, 6.831]], "Sr": [[4.477, 6.761, 3.034], [9.189, 2.67, 9.057]]}}, "run_times": ["melt and quench on the learned potential PET-MAD-S 1.6 (with VASP's single points, to correct its pressure), 6 runs (99 to 100 atoms): 6,653 to 11,837 s each on 4 vCPUs (AMD EPYC).", "r²SCAN+rVV10 relaxation in VASP, 6 runs (99 to 100 atoms): 352 to 4,398 s each on 16 vCPUs (AMD EPYC, Intel Xeon).", "r²SCAN response to a field in VASP, 3 runs (100 atoms): 1,042 to 2,389 s each on 16 vCPUs (AMD EPYC, Intel Xeon).", "r²SCAN response to a field in VASP (again, by damped steps, as the Born charges had missed their sum rule), 3 runs (100 atoms): 1,578 to 3,229 s each on 16 vCPUs (AMD EPYC).", "r²SCAN+rVV10 force constants in VASP, 3 runs (100 atoms): 1,188 to 1,644 s each on 16 vCPUs (AMD EPYC).", "r²SCAN+rVV10 elastic constants in VASP, 5 runs (99 to 100 atoms): 2,691 to 4,018 s each on 16 vCPUs (AMD EPYC).", "HSE06 levels in VASP, 3 runs (100 atoms): 163 to 269 s each on 16 vCPUs (AMD EPYC, Intel Xeon).", "r²SCAN optical spectrum in VASP, 3 runs (100 atoms): 655 to 831 s each on 16 vCPUs (AMD EPYC, Intel Xeon)."]}